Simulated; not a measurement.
{"formula": "TlLuBeS3", "space_group": "Cmcm", "property": "effective masses", "method": {"name": "r²SCAN without spin–orbit coupling or phonons, as the bare bands' conductivity masses, averaged over each edge's carriers at 300 K", "program": "The DFT code and BoltzTraP2 26.3.1", "known_error": "Without spin–orbit coupling, masses in compounds of Tl, Pb, Bi, Po or At can be far off, and in our tests on two lead chalcogenides were about four times the measured ones or more."}, "notes": ["A carrier's mass is the harmonic mean over directions.", "The distance to the next band is the least at one k-point, among the states within 0.1 eV of the edge.", "Spin–orbit coupling on its heavy atoms can change the masses markedly.", "Coordinates of k are in the reciprocal axes of the conventional cell.", "The remaining notes are on the crystal's structure and ground state.", "The gap in r²SCAN is typically 20 to 30% too narrow, by our tests.", "With spin–orbit coupling a gap in r²SCAN is usually too narrow, so it needn't be nearer the real one than the gap without."], "structure": {"cell": {"a": 3.772, "b": 14.336, "c": 10.195}, "sites": [["Tl", "4c", 0, 0.2533, 0.25], ["Lu", "4a", 0, 0, 0], ["Be", "4c", 0, 0.5387, 0.25], ["S", "4c", 0, 0.9487, 0.25], ["S", "8f", 0, 0.3823, 0.5776]], "relaxed_in": "r²SCAN", "starting_structure": "a calculated one from the Open Quantum Materials Database"}, "values": {"electron_mass_mₑ": 1.5, "electron_masses_by_direction_mₑ": {"along a": 0.73, "along b": 2.9, "along c": 3.0}, "electron_density_of_states_mass_mₑ": 4.0, "effective_density_of_conduction_states_at_300_K_per_cm3": 2e+20, "conduction_bottom_at": "near k = (0.5, 0.5, 0.33)", "distance_to_the_next_conduction_band_eV": 0.0, "hole_mass_mₑ": 0.66, "hole_masses_by_direction_mₑ": {"along c": 0.57, "along b": 0.57, "along a": 0.95}, "hole_density_of_states_mass_mₑ": 0.64, "effective_density_of_valence_states_at_300_K_per_cm3": 1.3e+19, "valence_top_at": "zone-boundary point k = (0, 1, 0)", "distance_to_the_next_valence_band_eV": 0.44}, "ground_state": {"method": "r²SCAN", "program": "dft", "energy_above_hull_meV_per_atom": 60, "magnetic_order": "none"}, "run_times": {"this_property": ["r²SCAN single point with band energies, 2 runs (12 atoms, 48 k-points): 12 s (bands at 1 k-point) and 22 s (bands at 48 k-points) on 4 vCPUs (Intel Xeon).", "r²SCAN single point with band energies, 5 runs (12 atoms, 48 k-points): from 11 s (bands at 219 k-points) to 32 s (bands at 320 k-points) on 16 vCPUs (Intel Xeon), summing to 82 s.", "BoltzTraP2, band interpolation and Boltzmann transport (12 atoms, 5 bands, 660 irreducible k-points): 32 s on 4 vCPUs (AMD EPYC).", "Together these used 26 vCPU-minutes."]}}